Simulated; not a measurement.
{"formula": "SrSbO2Te", "space_group": "Cmcm", "property": "band gap", "method": {"name": "HSE06, without phonons or spin–orbit coupling", "program": "dft", "known_error": "We have no test on such magnets, and in our tests on 44 magnetic insulators of 3d metals HSE06 missed the measured gap by 0.7 eV on average."}, "notes": ["Whether the gap is direct is judged in the zone of the magnetic cell, which is twice as large as the crystal's primitive cell and folds its bands.", "Spin–orbit coupling, which is left out, may narrow or close this gap.", "In our tests on 257 tellurides, it took 0.2 eV off the gap in the median, and up to 0.6.", "HSE06 with spin–orbit coupling isn't set up here for magnets.", "The remaining notes are on the crystal's structure and ground state.", "r²SCAN can choose the wrong magnetic order, or give one to a crystal that really has none."], "caution": "The crystal's structure or ground state is in some doubt; see the notes after the results.", "values": {"band_gap_eV": 0.45, "gap_type": "indirect", "least_direct_gap_eV": 0.55, "band_gap_with_spin_orbit_eV": null, "sizes_of_the_largest_moments_within_atomic_spheres_μB": {"Te": 0.48}}, "structure": {"cell": {"a": 5.575, "b": 15.137, "c": 5.409}, "sites": [["Sr", "4c", 0, 0.0962, 0.25], ["Sb", "4c", 0, 0.4367, 0.25], ["O", "8e", 0.2727, 0, 0], ["Te", "4c", 0, 0.7508, 0.25]], "relaxed_in": "r²SCAN", "starting_structure": "a calculated one from the Alexandria database"}, "ground_state": {"method": "r²SCAN", "program": "dft", "energy_above_hull_meV_per_atom": 86, "band_gap_eV": 0.17, "band_gap_with_spin_orbit_eV": 0.0, "magnetic_order": "antiferromagnetic"}, "notes_on_the_results": {"notes": ["The remaining notes are on the crystal's structure and ground state.", "In its magnetic order, a distortion strains the crystal by up to 0.2% and shifts atoms by up to 0.08 Å, which is averaged out in the structure that is given.", "The moments vanish in a run with spin–orbit coupling, so the magnetic order that is given may exist only without it."]}, "run_times": {"this_property": ["HSE06 single point with band energies, 3 runs (20 atoms, 24 k-points, spin-polarised): from 95 s (bands at 10 k-points) to 1.7 min (bands at 9 k-points) on 16 vCPUs (AMD EPYC), summing to 4.8 min."]}}